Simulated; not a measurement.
{"formula": "LaGaOSe2", "space_group": "Pca2_1", "property": "surface energy and band edges", "of": {"face": "(1 0 0)", "termination": "half a plane of O, with Ga at 1.03 Å beneath it as cut"}, "method": {"name": "r²SCAN on a slab, with HSE06 for the band edges that are marked so", "program": "dft", "known_error": "In our tests on ten faces, ionisation energies were on average 0.4 eV off in HSE06 and 0.8 in r²SCAN, and up to 1.1 and 1.7 too low (MgO), and seven faces' affinities 0.3 and 0.4 eV off on average, and up to 0.9 and 1.2; the surface energy is untested."}, "notes": ["The cut leaves half of one plane on each side, and a face that ends in a whole plane can have very different values.", "The cut breaks 5.4 La–O (2.41 to 2.43 Å), 5.4 La–Se (3.35 to 3.39 Å) and 2.7 Ga–Se (2.44 Å) bonds per nm², for the two new faces together.", "The slab is bare and stoichiometric. A learned potential (PET-OMat) chose its cut and starting positions, from which r²SCAN relaxed it, with its middle held. A reconstruction may have been missed.", "The remaining notes are on the crystal's structure and ground state.", "The gap in r²SCAN is typically 20 to 30% too narrow, by our tests."], "values": {"surface_energy_J_per_m2": 0.65, "ionisation_energy_eV": 5.87, "electron_affinity_eV": 3.8, "ionisation_energy_hse06_eV": 6.22, "electron_affinity_hse06_eV": 3.61, "gap_at_face_eV": 2.07, "tensile_surface_stress_averaged_over_directions_N_per_m": 0.5, "outer_atoms_move_out_from_slab_middle_A": {"O": -0.49}}, "structure": {"cell": {"a": 6, "b": 12.294, "c": 5.978}, "sites": [["La", "4a", 0.0025, 0.0953, 0], ["Ga", "4a", 0.0787, 0.3985, 0.4099], ["O", "4a", 0.2507, 0.9986, 0.7469], ["Se", "4a", 0.0068, 0.7795, 1.0021], ["Se", "4a", 0.0279, 0.4155, 1.0062]], "relaxed_in": "r²SCAN", "starting_structure": "a calculated one from the Materials Project", "slab": {"atoms": 60, "thickness_A": 18.0, "surface_cell": {"a": 5.98, "b": 12.29, "gamma": 90.0}}}, "ground_state": {"method": "r²SCAN", "program": "dft", "energy_above_hull_meV_per_atom": 0, "magnetic_order": "none"}, "notes_on_the_results": {"notes": ["Another cut of this face gives 0.61 J/m²."]}, "run_times": {"this_property": ["The learned potential PET-OMat, first guess at the structure, which DFT may not use (20 atoms): 7 s on 4 vCPUs (Intel Xeon).", "The learned potential PET-OMat, screening and relaxations of candidate slabs, 3 runs (at most 128 atoms): from 80 s (1 face) to 11 min (12 faces) on 16 vCPUs (AMD EPYC), summing to 15 min.", "r²SCAN relaxation in a fixed cell, 8 runs (cell with vacuum): from 14 s (20 atoms, 9 k-points, 5 steps) to 69 s (60 atoms, 6 k-points, 9 steps) on 16 vCPUs (AMD EPYC), summing to 5.9 min.", "r²SCAN single point, 8 runs: from 19 s (20 atoms, 9 k-points, cell with vacuum) to 30 s (40 atoms, 3 k-points, cell with vacuum) on 4 vCPUs (AMD EPYC), summing to 3.6 min.", "r²SCAN single point, 7 runs (cell with vacuum): from 20 s (40 atoms, 8 k-points) to 41 s (60 atoms, 8 k-points) on 16 vCPUs (AMD EPYC), summing to 3.3 min.", "r²SCAN single point with band energies, 4 runs (cell with vacuum): from 71 s (40 atoms, 16 k-points, bands at 28 k-points) to 2.5 min (60 atoms, 8 k-points, bands at 22 k-points) on 16 vCPUs (AMD EPYC), summing to 7.7 min.", "r²SCAN single point with band energies, 2 runs (20 atoms, bands at 1 k-point): 17 s (24 k-points) and 18 s (18 k-points) on 4 vCPUs (AMD EPYC).", "HSE06 single point (20 atoms, 24 k-points): 53 s on 16 vCPUs (AMD EPYC).", "HSE06 single point, 4 runs (cell with vacuum): from 44 s (20 atoms, 9 k-points) to 93 s (40 atoms, 3 k-points) on 16 vCPUs (AMD EPYC), summing to 5.2 min.", "Together these used 10 vCPU-hours.", "These runs were for 4 cuts of its faces together."]}}